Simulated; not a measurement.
{"material": "amorphous C₈₀H₂₀ at 2.310 g/cm³", "nominal_atomic_percent": {"C": 80.0, "H": 20.0}, "how_its_cells_were_made": "Learned potentials (NEPs) cooled 6 melts of about 118 atoms (starting temperature 4000 K) at 140 to 560 K/ps, at the stated density. Of several coolings of each, the amorphous one of lowest energy was annealed by the learned potential PET-MAD. The amorphous ones were 5 from NEP89. VASP, in r²SCAN+rVV10 without spin, then relaxed each glass's atoms at 0 K. Springs hindered gas molecules from forming while it was hot. The density is an input. So fast a quench leaves far more dangling bonds than a real film has, and the composition may really crystallise or unmix.", "remarks": ["Some of these results are doubtful; see the notes after them."], "cell": "Number 2 of 5. One cell's values scatter about the glass's.", "atoms_in_the_cell": {"C": 95, "H": 24}, "structure": {"method": "A learned potential's quench, last relaxed in r²SCAN+rVV10 by our DFT code.", "cubic_cell_side_angstrom": 9.427, "positions_angstrom": {"C": [[6.64, 2.18, 8.37], [2.77, 3.97, 7.95], [5.39, 4.95, 2.12], [6.46, 3.54, 8.73], [5.21, 4.25, 8.36], [6.95, 8.9, 7.7], [4.09, 3.38, 7.9], [6.74, 5.73, 5.77], [8.1, 7.98, 3.81], [8.37, 8.56, 4.99], [2.4, 4.19, 9.26], [7.57, 6.32, 1.52], [6.96, 2.5, 5.26], [2.16, 3.91, 5.42], [0.32, 8.43, 7.28], [0.97, 6.18, 5.39], [6.27, 8.7, 2.2], [4.31, 5.29, 1.09], [2.34, 6.27, 2.6], [1.26, 0.48, 2.7], [0.94, 3.19, 1.59], [4.14, 7.56, 2.01], [8.16, 3.15, 5.45], [4.43, 5.19, 5.2], [7.75, 8.57, 2.45], [5.74, 4.82, 5.31], [5.75, 3.47, 1.91], [0.06, 0.92, 2.03], [1.0, 4.01, 0.25], [3.38, 8.8, 2.32], [4.69, 8.52, 6.97], [2.02, 7.01, 6.06], [5.09, 7.08, 7.21], [3.32, 3.21, 1.86], [3.61, 4.03, 5.2], [0.67, 6.61, 0.15], [3.24, 1.45, 6.57], [4.38, 2.93, 5.1], [0.66, 3.16, 7.18], [5.52, 1.41, 7.79], [0.17, 2.01, 1.11], [9.41, 3.8, 2.64], [9.22, 2.51, 6.15], [0.87, 0.33, 6.71], [1.91, 8.62, 2.61], [3.2, 1.05, 4.01], [3.32, 4.23, 0.9], [2.3, 5.24, 3.44], [2.15, 0.63, 7.08], [1.82, 3.77, 6.87], [9.11, 7.72, 0.23], [9.06, 8.63, 8.65], [9.31, 1.13, 5.99], [7.94, 0.12, 8.46], [0.17, 4.34, 3.88], [7.12, 1.43, 2.12], [4.96, 6.74, 8.65], [5.8, 3.35, 4.93], [0.02, 5.23, 0.18], [4.8, 1.25, 1.36], [8.05, 5.03, 1.0], [5.68, 0.05, 7.53], [3.83, 9.37, 3.62], [4.26, 2.09, 7.51], [1.47, 7.38, 2.82], [4.89, 5.52, 9.15], [3.61, 1.69, 5.28], [8.25, 0.52, 5.3], [7.06, 2.91, 2.02], [7.34, 7.75, 6.95], [6.29, 6.22, 2.31], [1.62, 6.73, 8.45], [2.16, 2.66, 2.28], [7.84, 1.45, 8.75], [8.69, 7.77, 6.27], [5.98, 0.64, 1.98], [8.07, 3.87, 2.06], [8.44, 4.39, 4.76], [3.63, 0.33, 1.12], [8.21, 0.54, 2.26], [8.7, 4.62, 8.42], [0.17, 3.27, 8.57], [7.49, 4.43, 9.14], [4.64, 2.66, 1.86], [7.02, 1.13, 5.11], [2.13, 1.5, 3.08], [9.12, 6.45, 5.71], [1.41, 7.45, 7.36], [5.54, 7.55, 2.12], [6.41, 6.82, 6.6], [8.07, 5.55, 5.38], [3.5, 6.41, 1.73], [1.38, 4.97, 4.55], [8.18, 7.53, 1.36], [8.99, 2.15, 9.32]], "H": [[0.49, 7.19, 3.22], [2.74, 0.88, 0.81], [6.17, 0.55, 4.79], [2.48, 6.1, 8.46], [4.57, 8.84, 4.2], [6.54, 6.19, 3.37], [2.43, 0.07, 7.97], [8.2, 6.91, 3.75], [1.23, 6.64, 1.07], [3.03, 4.48, 3.32], [5.52, 4.66, 7.38], [4.85, 4.93, 3.07], [4.54, 8.68, 5.9], [4.72, 7.57, 9.29], [5.17, 1.45, 0.34], [4.36, 6.45, 6.74], [4.1, 6.2, 5.02], [1.84, 2.97, 4.96], [3.89, 9.14, 0.26], [5.88, 3.43, 3.83], [3.72, 8.63, 7.42], [2.83, 6.34, 6.31], [2.4, 7.81, 5.42], [8.71, 5.04, 7.42]]}}, "density": {"method": "It's an input.", "g_per_cm3": 2.31}, "pressure": {"method": "The static pressure at that density, in r²SCAN+rVV10 by our DFT code.", "known_error": "It was within 1.5 GPa of VASP's in 19 films. It depends on the quench, and isn't a prediction of a deposited film's stress.", "gpa": 9.3}, "thermal_conductivity": {"method": "Calculated by the harmonic theory of Allen and Feldman, in r²SCAN+rVV10 without spin, by our plane-wave PAW DFT code. That relaxed the cell's atoms again at its volume, to 0.003 eV/Å, and found its force constants by perturbation theory, at 500 eV and the k-point (¼, ¼, ¼). They were interpolated to 4×4×4 wavevectors. The long-ranged forces of the Born charges are left out in this cell, where the filled and empty levels at that k-point, which may be a defect's, lie within 0.5 eV, and the levels there are smeared by 0.05 eV. A mode's diffusivity sums its couplings to the others by the heat flux, and we gave that sum's delta function a Gaussian's standard deviation of 2.7 meV, which is four spacings of the lower half of the modes. The modes have Bose–Einstein statistics, and the structure is frozen at every temperature. Anharmonicity, the long free paths of sound waves, any electrons' heat and a film's interfaces are left out.", "known_error": "It failed its check, and can read far too low. For 17 films of silicon nitride, silicon and carbon at room temperature, it gave a median 0.7 of the measured value, and 0.4 to 1.0 for eight in ten. It told them apart no better than one constant does. Hydrogenated silicon came out at a third of the measured value, and a bulk diamond-like carbon at under a tenth. Three carbon films read 0.8 to 1.5 at room temperature, and 0.4 to 0.9 at 100 K.", "cautions": ["Some of these results are doubtful; see the notes after them."], "at_300_k_w_per_m_k": 1.62, "along_x_y_and_z_at_300_k_w_per_m_k": [1.78, 1.96, 1.11], "by_temperature_w_per_m_k": {"100 K": 0.438, "150 K": 0.767, "200 K": 1.09, "250 K": 1.37, "300 K": 1.62, "400 K": 1.99, "500 K": 2.25, "600 K": 2.42}, "notes_on_the_results": {"cautions": ["In this cell, halving or doubling the Gaussian changes the value at 100 K by 24%."]}}, "notes_on_the_results": {"remarks": ["1 of the 6 melts ended with crystallites or stacked layers, and is left out."]}, "run_times": ["r²SCAN+rVV10 relaxation, perturbation theory and Allen–Feldman sums in our DFT code (119 atoms): 463 s on 16 vCPUs (AMD EPYC)."]}